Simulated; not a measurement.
{"formula": "TiNi", "space_group": "Pnma", "property": "orbital make-up of the electronic states", "method": {"name": "r²SCAN, with Löwdin's projections of the states", "program": "our DFT code", "known_error": "In our tests on 61 crystals, our DFT code and VASP agreed within 0.05 eV on a centre and 1 point on a share nine times in ten, but another choice of orbitals often changes a share by 10 to 60% of itself, and typically moves a centre by 0.1 eV, or by 0.3 for an early metal's d and 0.7 for a metal's p."}, "notes": ["Our DFT code projects the states on free atoms' orbitals, made orthogonal by Löwdin's method, and our own script averages over energy, so counts and shares are approximate.", "A shell's centre is the mean energy of the middle 80% of its filled states, over all its element's atoms, and its marks are the means around their 10% and 90% points. Its count includes its share of the bonds, so a formally empty shell has one too.", "Energies are from the Fermi level, and states are counted down to −12 eV, or −17 for Ti 3d. A shell may have gaps between its marks, so its centre is a mean and needn't be a level. Weight in a distant band can pull a mark far out, and the centre too.", "Densities of states are of both spins, and are converged to about 5%, except beside narrow peaks and in dips. Those at the Fermi level are averaged over about 0.1 eV, so beside a steep edge they take in its tail.", "The rest of the states lies in shells that aren't named, such as most elements' outer s, or in no orbital, as between the atoms. Most metals' empty p shells aren't projected on, so their neighbours' counts and shares take in part of that weight."], "structure": {"cell": {"a": 5.159, "b": 4.065, "c": 5.096}, "sites": [["Ti", "4c", 0.1595, 0.25, 0.1293], ["Ni", "4c", 0.0607, 0.25, 0.6398]], "relaxed_in": "r²SCAN", "starting_structure": "a calculated one from the Open Quantum Materials Database"}, "values": {"filled_shells": {"Ti 3d": {"electrons_per_atom": 3.0, "centre_eV": -2.15, "lower_mark_eV": -4.2, "upper_mark_eV": -0.4}, "Ni 3d": {"electrons_per_atom": 8.8, "centre_eV": -2.65, "lower_mark_eV": -3.8, "upper_mark_eV": -1.5}}, "states_at_the_fermi_level_per_eV_per_atom": 0.55, "mean_states_per_eV_per_atom_in_ranges_from_the_fermi_level": {"−1.5 to 0 eV": 0.73, "−0.3 to 0 eV": 0.57, "0 to 0.3 eV": 1.15, "0 to 1.5 eV": 1.15}, "shares_at_the_fermi_level_percent": {"Ti 3d": 63, "Ni 3d": 21, "the rest": 17}, "states_at_the_fermi_level_per_eV_per_atom_of_its_element": {"Ti 3d": 0.69, "Ni 3d": 0.23}}, "ground_state": {"method": "r²SCAN", "program": "our DFT code", "energy_above_hull_meV_per_atom": 0, "magnetic_order": "none"}, "notes_on_the_results": {"notes": ["Within 1.5 eV of the Fermi level the density of states, per eV and atom and averaged over about 0.1 eV, is highest (1.68) at +0.65 eV. Within 1.5 eV of the Fermi level it is lowest (0.51) at −0.05 eV."]}, "run_times": {"this_property": ["Our DFT code, r²SCAN single point with density of states (8 atoms, 441 k-points, 2,704-point k-mesh for the density of states): 29 s on 16 vCPUs (Intel Xeon)."]}}